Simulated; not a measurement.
{"formula": "Hg2GeSe4", "space_group": "I-4", "property": "lattice thermal conductivity", "of": {"temperature_K": 600}, "method": {"name": "the phonons' Boltzmann equation with three-phonon, four-phonon and isotope scattering, and wave-like tunnelling between branches, on forces from r²SCAN+rVV10", "program": "The DFT code, phono3py 4.13 and FourPhonon 1.3, with our own scripts for the force constants", "known_error": "In our tests near 300 K, some in PBEsol, crystals that were too anharmonic for this method or had imaginary modes came out at 0.3 to 4 times the measured value."}, "notes": ["An element's sites are numbered in the order in which the structure lists them.", "Wavevectors q are in the reciprocal axes of the conventional cell.", "The values leave out spin–orbit coupling.", "The remaining notes are on the crystal's structure and ground state.", "Without spin–orbit coupling, a narrow gap in r²SCAN+rVV10 of a compound of Sb, Te, Hg or Tl can be too wide as well as too narrow.", "With spin–orbit coupling a gap in r²SCAN+rVV10 is usually too narrow, so it needn't be nearer the real one than the gap without."], "caution": "Some of these results are doubtful; see the notes after them.", "values": {"conductivity_W_per_m_K": null}, "structure": {"cell": {"a": 5.723, "c": 11.285}, "sites": [["Hg", "2a", 0, 0, 0], ["Hg", "2c", 0, 0.5, 0.25], ["Ge", "2b", 0, 0, 0.5], ["Se", "8g", 0.1909, 0.2611, 0.632]], "relaxed_in": "r²SCAN+rVV10", "starting_structure": "a measured one from the Crystallography Open Database"}, "ground_state": {"method": "r²SCAN+rVV10", "program": "dft", "energy_above_hull_meV_per_atom": 0, "magnetic_order": "none"}, "notes_on_the_results": {"notes": ["The conductivity isn't settled, since in displacements as large as thermal motion's at 600 K the cubic forces are 30.2% of the harmonic ones, and we trust force constants of the lattice at rest only up to 30%. The fitted force constants give no imaginary phonon.", "Its phonons' widths are on average 8.7% of their frequencies, where we trust this perturbation theory only up to 8%. The solution itself came to 0.54 W/(m K), as a mean over directions. That and the figures below may be far off, and count as no values. In our tests, crystals that were too anharmonic mostly came out at 0.4 to 0.9 times their measured conductivities, but CuI at 4 times. The force constants were fitted to the forces in 206 randomly displaced supercells, with Born charges found by perturbation theory with r²SCAN.", "By direction, the solution came to 0.58 W/(m K) in the plane of a and b, and 0.45 along c.", "The heat capacity is 1.55 MJ/(m³ K). In displacements as large as classical thermal motion's, the cubic forces are 30% of the harmonic ones. The strongest bonds set that figure, which says little of a loosely held atom. Over all the modes, most of which carry little heat, the phonons' widths are on average 8.7% of their frequencies. Four-phonon collisions make 29% of the scattering of those that carry the heat.", "Half of the heat is carried by phonons below 19 cm⁻¹, and nine tenths below 47, in a spectrum that reaches 289 and whose widest gap runs from 202 to 254. Half is carried by free paths of over 28 nm, in modes that hold 0.24% of the heat capacity. Half is carried by phonons that are faster than 1.5 km/s, and half by those that live longer than 16 ps. These medians follow whichever modes still carry the heat, so more scattering can raise them.", "By frequency, in steps of 10 cm⁻¹ from zero, the shares of the heat are 15, 45, 18, 6, 9, 2, 1 and 0%, with 5% above 80. By branch, counted from the lowest at each wavevector, the first 6 carry 27, 27, 27, 4, 5 and 4%, and the other 15 together 6%.", "These are the 8 modes with the largest shares of the heat on this mesh of 1,694 wavevectors, each with its number of equivalent wavevectors, its frequency, speed and lifetime, and their joint share: branch 3 at q = (1/11, 0, 0), ×4, 15 cm⁻¹, 2.9 km/s, 32 ps, 6.6%; branch 3 at q = (1/11, 0, 1/7), ×8, 19 cm⁻¹, 2.7 km/s, 21 ps, 6.1%; branch 2 at q = (1/11, 0, 0), ×4, 10 cm⁻¹, 1.9 km/s, 62 ps, 5.9%; branch 3 at q = (0, 0, 1/7), ×2, 11 cm⁻¹, 2.5 km/s, 86 ps, 4.8%; branch 1 at q = (1/11, 0, 0), ×4, 8 cm⁻¹, 1.7 km/s, 56 ps, 3.9%; branch 1 at q = (1/11, 0, 1/7), ×8, 9 cm⁻¹, 1.3 km/s, 55 ps, 3.7%; branch 2 at q = (1/11, 0, 1/7), ×8, 14 cm⁻¹, 1.9 km/s, 21 ps, 3.1%; branch 2 at q = (0, 0, 1/7), ×2, 7 cm⁻¹, 1.6 km/s, 110 ps, 2.7%. The modes nearest Γ also stand for the longer waves that the mesh misses, so their shares, and those of the lowest frequencies, depend on the mesh. The four-phonon rates are sampled at random, so the lifetime and share of a mode that is scattered mostly that way can be far off.", "It would be 39% higher without four-phonon scattering, 1% higher with one isotope of each element, and the same by relaxation times, which treat every collision as resisting the flow. Tunnelling between modes gives 20% of it, or 0.11 W/(m K), which is left out of the shares of the heat above. Our own correction for the longest sound waves, which phono3py's mesh samples poorly, gives 14% of the conductivity. In grains of 100 nm, whose walls scatter every phonon, it is 0.41 W/(m K), or 76% as much. That includes 0.11 W/(m K) of tunnelling, which was calculated again with the walls' scattering added to the modes' widths. Of the heat in those grains, tunnelling aside, half is carried below 22 cm⁻¹ and nine tenths below 51, and the lowest three branches carry 73%. With tunnelling, the conductivity within such a grain is 0.46 W/(m K) along a, 0.46 along b and 0.31 along c. Tunnelling isn't calculated again for the mean values without four-phonon scattering and with one isotope of each element, but is held at 0.11 W/(m K).", "By the fitted force constants, the lowest optical mode at Γ is 35 cm⁻¹, moving the atoms mostly perpendicular to c, with 80% of its kinetic energy on Hg (42% on Hg1 and 38% on Hg2) and 19% on Se; and the lowest mode of the waves that double the cell, at q = (1/2, 1/2, 0), is 26 cm⁻¹, with 76% of its kinetic energy on Hg (54% on Hg2 and 23% on Hg1) and 22% on Se. Under 40 cm⁻¹ the fit can be off by tens of cm⁻¹, and can hide a weak instability. A mode can be low because its atoms are heavy, so these shares needn't show which atom is held most loosely.", "At 600 K its phonons are strongly damped. Heat then also shifts their frequencies, which is left out, and can change the value by a third or more.", "A separate calculation of its harmonic spectrum, by frozen waves, found no imaginary mode at its own wavevectors.", "The remaining notes are on the crystal's structure and ground state.", "An estimate puts this formula's other structure higher. It rests on a stored DFT result in the DFT code's r²SCAN, shifted by a fit to the scale of the DFT code's r²SCAN+rVV10. Only the shift depends on a structure that a learned potential relaxed."]}, "run_times": {"this_property": ["Drawing of randomly displaced supercells: 1 s on 4 vCPUs (AMD EPYC).", "r²SCAN+rVV10 single point, 154 runs: from 8 s (28 atoms, 9 k-points) to 23 s (35 atoms, 16 k-points) on 16 vCPUs (AMD EPYC), summing to 32 min.", "r²SCAN+rVV10 single point, 56 runs: from 16 s (21 atoms, 9 k-points) to 31 s (28 atoms, 2×2×2 k-mesh) on 4 vCPUs (AMD EPYC), summing to 21 min.", "r²SCAN DFPT permittivity and Born charges with their ground state (7 atoms, 200 k-points, further k-points of its own for the field's response): 47 s on 16 vCPUs (AMD EPYC).", "phono3py and FourPhonon, phonon Boltzmann transport with three-phonon scattering and randomly sampled four-phonon processes, after a fit of force constants to given forces (7 atoms, 1,694 three-phonon q-points): 4.6 min on 16 vCPUs (AMD EPYC).", "Together these used 11 vCPU-hours."]}}